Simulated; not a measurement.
{"formula": "C14H13N3O2", "space_group": "P-1", "property": "refractive index and optical absorption", "method": {"name": "r²SCAN+rVV10 by independent particles, moved to HSE06's gap, without excitons, local fields, phonons or spin–orbit coupling", "program": "dft", "known_error": "In our tests on three crystals of molecules or rare-gas atoms the refractive index was 6 to 9% too high, partly because their relaxed cells are denser than the measured ones."}, "notes": ["Local fields, which are strong in a molecule or a molecular ion, would lower the index most along its bonds, and can halve the birefringence, though they hardly changed a carbonate's.", "The onsets rest on HSE06's gap, which is too narrow in such crystals, and leave out excitons, which lower a real edge and so take back much of that error, or reverse it. In our two tests, that gap lay 0.3 and 0.4 eV above the measured edge of absorption.", "Coordinates of k are in the reciprocal axes of the conventional cell.", "The remaining notes are on the crystal's structure and ground state.", "In a crystal of molecules, the gap in r²SCAN+rVV10 was typically 35 to 45% narrower than by G₀W₀ in our tests."], "values": {"refractive_index_at_long_wavelengths": 1.74, "electronic_permittivity": 3.01, "refractive_index_at_589_nm": 1.78, "refractive_index_at_589_nm_by_polarisation": {"at 38° from a": 1.65, "at 38° from b": 1.8, "at 29° from c": 1.88}, "birefringence_at_long_wavelengths": 0.217, "birefringence_at_589_nm": 0.231, "abbe_number": 26, "onset_of_direct_absorption_at_1_per_μm_eV": 4.51, "onset_above_band_gap_eV": 0.04, "onset_of_direct_absorption_at_10_per_μm_eV": 5.12, "direct_absorption_at_589_nm_per_μm": 0, "efficiency_of_an_ideal_solar_cell_0.5_μm_thick_by_direct_absorption_percent": 0.0}, "structure": {"cell": {"a": 7.486, "b": 8.282, "c": 10.957, "alpha": 80.03, "beta": 71.29, "gamma": 70.56}, "sites": [["C", "2i", 0.0216, 0.2002, 0.2129], ["C", "2i", 0.0803, 0.3078, 0.4134], ["C", "2i", 0.0927, 0.7329, 0.5667], ["C", "2i", 0.1228, 0.7887, 0.6688], ["C", "2i", 0.1327, 0.7646, 0.2275], ["C", "2i", 0.2172, 0.2902, 0.2917], ["C", "2i", 0.2491, 0.7123, 0.0931], ["C", "2i", 0.332, 0.1665, 0.8749], ["C", "2i", 0.3356, 0.3172, 0.7965], ["C", "2i", 0.3736, 0.8497, 0.8905], ["C", "2i", 0.3785, 0.0163, 0.8152], ["C", "2i", 0.3836, 0.3123, 0.6635], ["C", "2i", 0.4066, 0.331, 0.2719], ["C", "2i", 0.4305, 0.1554, 0.6133], ["H", "2i", 0.0029, 0.1573, 0.1307], ["H", "2i", -0.0159, 0.848, 0.2301], ["H", "2i", 0.1129, 0.3513, 0.4892], ["H", "2i", 0.1206, 0.6503, 0.292], ["H", "2i", 0.2033, 0.7194, 0.4736], ["H", "2i", 0.1774, 0.647, 0.0532], ["H", "2i", 0.2067, 0.8321, 0.263], ["H", "2i", 0.2551, 0.8222, 0.6579], ["H", "2i", 0.2987, 0.1652, 0.9789], ["H", "2i", 0.3037, 0.4372, 0.8378], ["H", "2i", 0.3985, 0.6286, 0.0878], ["H", "2i", 0.3879, 0.4267, 0.5995], ["H", "2i", 0.4696, 0.1469, 0.5097], ["O", "2i", 0.2628, 0.8685, 0.012], ["O", "2i", 0.4219, 0.4081, 0.3521], ["N", "2i", 0.1891, 0.2377, 0.1925], ["N", "2i", 0.4287, 0.0098, 0.6871], ["N", "2i", 0.4529, 0.7023, 0.8448]], "relaxed_in": "r²SCAN+rVV10", "starting_structure": "a measured one from the Crystallography Open Database"}, "ground_state": {"method": "r²SCAN+rVV10", "program": "dft", "energy_above_hull_meV_per_atom": 232, "magnetic_order": "none"}, "notes_on_the_results": {"notes": ["Every transition is moved up by 1.17 eV, which makes the least direct gap 4.47 eV, as in HSE06. That is also its band gap.", "The transition across r²SCAN+rVV10's least direct gap, at a point near k = (0.32, −0.06, 0.53), is weak: its Kane energy 2|p|²/m is 0.02 eV, as a mean over polarisations. The first transition at that point whose mean Kane energy is 1 eV or more lies 0.86 eV higher.", "The polarisations' onsets lie close together: their spread, from where one reaches 1 per μm to where all do, is 0.07 eV.", "Up to 11 eV, the mean ε₂, smoothed by 0.1 eV, has 5 peaks, of which the lowest in energy and the most prominent are 4.6 at 5.4 eV, 4.9 at 6.3 eV, 2.1 at 7.2 eV and 1.1 at 8.2 eV.", "The remaining notes are on the crystal's structure and ground state.", "Its volume ends 7% smaller than in the measured structure from which it began. The calculation leaves out thermal and zero-point expansion."]}, "run_times": {"this_property": ["HSE06 single point with band energies (64 atoms, 12 k-points, bands at 8 k-points): 27 s on 32 vCPUs (Intel Xeon).", "r²SCAN+rVV10 single point with independent-particle optics (64 atoms, 36 k-points, 246 bands, k·p interpolation between the k-points): 76 s on 16 vCPUs (Intel Xeon).", "r²SCAN+rVV10 single point with independent-particle optics (64 atoms, 36 k-points, 1 k-point for the optics, 89 empty bands): 61 s on 16 vCPUs (Intel Xeon).", "Together these used 51 vCPU-minutes."]}}